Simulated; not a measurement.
{"formula": "YOF", "space_group": "Fddd", "property": "phonon spectrum", "method": {"name": "harmonic phonons by finite displacements in r²SCAN", "program": "Our DFT code for the forces and phonopy 4.13 for the dynamical matrices, with our own scripts for the force constants, their interpolation and the sums", "known_error": "In our tests of r²SCAN, 11 of 136 crystals with a measured structure had an imaginary mode, and in 7 crystals whose lowest mode was at 20i to 73i cm⁻¹, VASP's lay within 9 cm⁻¹ of it. Those tests had phonopy's usual interpolation, and not this one, which hasn't been tested against measurement. It's least sure for the softest sound waves, which it can make too stiff or too soft, above all in layers, chains or molecules."}, "notes": ["The force constants are from frozen waves at 8 distinct wavevectors, on a superlattice that is at least 13 Å across.", "The LO–TO splitting is from Born charges and ε∞ found by perturbation theory in our DFT code with r²SCAN.", "The optical frequencies at Γ are without the shift of the longitudinal modes.", "The zone's boundary is listed only where a wave doubles the cell.", "A negative frequency is an imaginary one.", "Wavevectors q are in the reciprocal axes of the conventional cell.", "The remaining notes are on the crystal's structure and ground state.", "The gap in r²SCAN is typically 20 to 30% too narrow, by our tests."], "caution": "Some of these results are doubtful; see the notes after them.", "structure": {"origin_choice": 2, "cell": {"a": 7.367, "b": 8.742, "c": 10.716}, "sites": [["Y", "16f", 0.125, 0.4248, 0.125], ["O", "16g", 0.125, 0.125, 0.4919], ["F", "16c", 0, 0, 0]], "relaxed_in": "r²SCAN", "starting_structure": "a calculated one from the Open Quantum Materials Database"}, "values": {"has_imaginary_modes": true, "most_imaginary_frequency_cm-1": -104, "most_imaginary_at": "Γ", "highest_frequency_cm-1": 609, "optical_frequencies_at_gamma_cm-1": [-104, -30, 80, 80, 120, 142, 144, 170, 176, 214, 214, 215, 221, 243, 251, 255, 313, 343, 347, 349, 354, 358, 358, 391, 402, 412, 413, 434, 459, 499, 516, 570, 592], "highest_longitudinal_frequency_at_gamma_cm-1": 609, "frequencies_at_zone_boundary_cm-1": {"q = (1/2, 1/2, 1/2)": [-72, 33, 52, 68, 86, 99, 127, 134, 148, 150, 153, 170, 181, 201, 210, 225, 234, 248, 272, 275, 347, 363, 364, 373, 384, 387, 411, 411, 421, 432, 441, 471, 539, 568, 575, 584], "q = (0, 0, 1)": [-70, -70, 83, 83, 105, 105, 106, 106, 154, 154, 156, 156, 181, 181, 204, 204, 230, 230, 300, 300, 354, 354, 377, 377, 380, 380, 390, 390, 439, 439, 440, 440, 573, 573, 589, 589], "q = (1, 0, 0)": [35, 35, 100, 100, 110, 110, 130, 130, 139, 139, 160, 160, 168, 168, 200, 200, 236, 236, 294, 294, 361, 361, 379, 379, 383, 383, 424, 424, 431, 431, 461, 461, 530, 530, 570, 570], "q = (0, 1, 0)": [82, 82, 87, 87, 127, 127, 128, 128, 132, 132, 147, 147, 171, 171, 190, 190, 237, 237, 280, 280, 354, 354, 398, 398, 410, 410, 418, 418, 423, 423, 447, 447, 529, 529, 587, 587]}, "dispersion_cm-1": {"(ζ, 0, 0)": {"ζ = 0": [-32, -30, 0, 0, 0, 80, 82, 120, 142, 144, 170, 201, 214, 214, 215, 221, 243, 251, 255, 313, 343, 349, 354, 358, 358, 369, 391, 402, 413, 434, 459, 499, 516, 570, 589, 592], "ζ = 1/2*": [-46, 9, 86, 90, 92, 100, 100, 111, 120, 153, 153, 191, 192, 201, 202, 216, 230, 265, 274, 286, 351, 352, 358, 372, 381, 381, 400, 411, 418, 434, 461, 480, 516, 573, 575, 576], "ζ = 2/3*": [-51, -5, 84, 107, 107, 113, 114, 128, 132, 141, 148, 172, 185, 190, 197, 214, 234, 250, 275, 295, 352, 361, 365, 377, 383, 386, 406, 419, 423, 433, 462, 471, 517, 558, 570, 575], "ζ = 1": [35, 35, 100, 100, 110, 110, 130, 130, 139, 139, 160, 160, 168, 168, 200, 200, 236, 236, 294, 294, 361, 361, 379, 379, 383, 383, 424, 424, 431, 431, 461, 461, 530, 530, 570, 570]}, "(0, ζ, 0)": {"ζ = 0": [-104, 0, 0, 0, 33, 80, 80, 123, 142, 144, 170, 176, 214, 214, 215, 221, 243, 251, 255, 313, 347, 349, 354, 358, 358, 365, 402, 412, 413, 434, 459, 499, 514, 570, 592, 609], "ζ = 1/2": [-66, 61, 73, 85, 89, 99, 113, 131, 134, 141, 149, 158, 159, 198, 211, 224, 225, 263, 265, 297, 346, 355, 368, 374, 384, 387, 410, 411, 421, 428, 452, 485, 517, 555, 587, 601], "ζ = 1": [82, 82, 87, 87, 127, 127, 128, 128, 132, 132, 147, 147, 171, 171, 190, 190, 237, 237, 280, 280, 354, 354, 398, 398, 410, 410, 418, 418, 423, 423, 447, 447, 529, 529, 587, 587]}, "(0, 0, ζ)": {"ζ = 0": [-104, -30, 0, 0, 0, 80, 103, 120, 142, 144, 175, 176, 214, 214, 215, 221, 243, 251, 266, 313, 343, 347, 349, 354, 358, 391, 402, 412, 413, 434, 459, 499, 516, 570, 592, 603], "ζ = 1/2*": [-94, -43, 51, 62, 89, 100, 105, 122, 125, 134, 173, 181, 183, 197, 202, 217, 219, 271, 290, 297, 350, 352, 358, 360, 367, 386, 404, 415, 418, 419, 455, 471, 546, 576, 588, 600], "ζ = 1": [-70, -70, 83, 83, 105, 105, 106, 106, 154, 154, 156, 156, 181, 181, 204, 204, 230, 230, 300, 300, 354, 354, 377, 377, 380, 380, 390, 390, 439, 439, 440, 440, 573, 573, 589, 589]}}, "density_of_states": {"bin_width_cm-1": 40, "percent_of_modes": [1, 5, 9, 11, 9, 8, 6, 3, 5, 13, 11, 5, 0, 4, 7, 0], "percent_imaginary": 3.1}, "mean_frequency_cm-1": null, "zero_point_energy_meV_per_atom": null, "vibrational_entropy_J_per_K_mol_atoms": null, "isochoric_heat_capacity_J_per_K_mol_atoms": null}, "ground_state": {"method": "r²SCAN", "program": "our DFT code", "energy_above_hull_meV_per_atom": 64, "magnetic_order": "none"}, "notes_on_the_results": {"notes": ["For the interpolation, each force constant, apart from the dipoles' part, which is summed by Ewald's method, is shared among its pair's periodic images, with weights that fall as the seventh power of their distance, and the shares are then adjusted to meet Born and Huang's conditions of rotational invariance and zero stress. That leaves the modes at the superlattice's own wavevectors as they were calculated.", "There are imaginary modes at 6 of the 8 wavevectors that were calculated. The lowest calculated mode is 104i cm⁻¹ at Γ. It has 75% of its kinetic energy on F and 22% on Y. F moves furthest. So the crystal would distort at 0 K, unless zero-point motion prevents it. Heat can make such a structure stable, which harmonic phonons can't show.", "The sums over the modes don't count as values, since they need every mode to be real. With every imaginary mode, which is 3.1% of all, taken as a real one of the same size, the sums over the zone give a mean frequency of 283 cm⁻¹, a zero-point energy of 52.7 meV per atom, and at 298 K an entropy of 24.8 and a heat capacity of 20.8 J/(K·mol of atoms). The lowest gap in the spectrum runs from 313 to 343 cm⁻¹.", "The dispersion's lines are in the reciprocal axes of the conventional cell, and run from Γ up to the wave that doubles the primitive cell. A point with * is interpolated, which is least sure for the lowest branches, and can make a real mode imaginary, or an imaginary one real. At ζ = 0 the longitudinal modes have their shift for that direction.", "The remaining notes are on the crystal's structure and ground state.", "The crystal lies 64 meV per atom above another structure of this formula, a measured one (COD 2106385) in space group R-3m."]}, "run_times": {"this_property": ["Our DFT code, r²SCAN single point, 51 runs: from 6 s (12 atoms, 4×4×4 k-mesh) to 43 s (24 atoms, 32 k-points) on 4 vCPUs (AMD EPYC), summing to 21 min.", "Our DFT code, r²SCAN single point, 19 runs (48 atoms, 16 k-points): 14 to 23 s each on 16 vCPUs (AMD EPYC), summing to 6.1 min.", "Our DFT code, r²SCAN DFPT permittivity and Born charges with their ground state (12 atoms, 4×4×4 k-mesh, further k-points of its own for the field's response): 9 s on 16 vCPUs (AMD EPYC).", "phonopy, phonon spectrum and thermal properties from given force constants (12 atoms): 5 s on 4 vCPUs (AMD EPYC).", "phonopy, phonon spectrum and thermal properties from given force constants (12 atoms): 19 s on 1 vCPU (Intel Xeon).", "phonopy, phonon density of states from given force constants (12 atoms): 7 s on 1 vCPU (Intel Xeon).", "phonopy, phonon dispersion from given force constants (12 atoms): 1 s on 1 vCPU (Intel Xeon).", "Together these used 3.1 vCPU-hours."]}}